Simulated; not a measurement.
{"formula": "Al2SiO5", "space_group": "Pm", "property": "electric field gradients and quadrupole couplings", "method": {"name": "r²SCAN", "program": "dft", "known_error": "In our tests on 74 crystals, 83 quadrupole couplings of various elements lay typically 10% from the measured ones, and within 25% four times in five, though small ones can be far off."}, "notes": ["The gradients are for atoms at rest. Vzz is the tensor's principal value of largest size. A coupling is the size of eQVzz/h, for the isotope's tabulated quadrupole moment Q (Stone, IAEA, INDC(NDS)-0833, 2021). A site's number counts its element's sites in the structure's order.", "The remaining notes are on the crystal's structure and ground state.", "The gap in r²SCAN is typically 20 to 30% too narrow, by our tests."], "caution": "Some of these results are doubtful; see the notes after them.", "values": {"sites": {"Al1": {"Vzz_1e21_V_per_m2": -3.1, "asymmetry": 0.27, "Vzz_axis": "towards a neighbouring O", "isotope": "27Al", "quadrupole_coupling_size_MHz": 11.0, "highest_NQR_line_MHz": 3.25}, "Al2": {"Vzz_1e21_V_per_m2": -3.19, "asymmetry": 0.1, "Vzz_axis": "towards a neighbouring O", "isotope": "27Al", "quadrupole_coupling_size_MHz": 11.3, "highest_NQR_line_MHz": 3.39}, "Al3": {"Vzz_1e21_V_per_m2": -4.23, "asymmetry": 0.24, "Vzz_axis": "at 17° to its shortest bond (to O)", "isotope": "27Al", "quadrupole_coupling_size_MHz": 15.0, "highest_NQR_line_MHz": 4.45}, "Al4": {"Vzz_1e21_V_per_m2": -3.25, "asymmetry": 0.09, "Vzz_axis": "at 31° to its shortest bond (to O)", "isotope": "27Al", "quadrupole_coupling_size_MHz": 11.5, "highest_NQR_line_MHz": 3.45}, "Al5": {"Vzz_1e21_V_per_m2": -3.99, "asymmetry": 0.24, "Vzz_axis": "at 19° to its shortest bond (to O)", "isotope": "27Al", "quadrupole_coupling_size_MHz": 14.1, "highest_NQR_line_MHz": 4.2}, "Al6": {"Vzz_1e21_V_per_m2": -3.17, "asymmetry": 0.12, "Vzz_axis": "at 34° to its shortest bond (to O)", "isotope": "27Al", "quadrupole_coupling_size_MHz": 11.2, "highest_NQR_line_MHz": 3.36}, "Al7": {"Vzz_1e21_V_per_m2": -3.5, "asymmetry": 0.25, "Vzz_axis": "at 25° to its shortest bond (to O)", "isotope": "27Al", "quadrupole_coupling_size_MHz": 12.4, "highest_NQR_line_MHz": 3.68}, "Al8": {"Vzz_1e21_V_per_m2": -3.53, "asymmetry": 0.66, "Vzz_axis": "at 24° to its shortest bond (to O)", "isotope": "27Al", "quadrupole_coupling_size_MHz": 12.5, "highest_NQR_line_MHz": 3.5}, "Al9": {"Vzz_1e21_V_per_m2": -2.52, "asymmetry": 0.56, "Vzz_axis": "towards a neighbouring O", "isotope": "27Al", "quadrupole_coupling_size_MHz": 8.94, "highest_NQR_line_MHz": 2.54}, "Al10": {"Vzz_1e21_V_per_m2": -3.07, "asymmetry": 0.4, "Vzz_axis": "towards a neighbouring O", "isotope": "27Al", "quadrupole_coupling_size_MHz": 10.9, "highest_NQR_line_MHz": 3.17}, "Al11": {"Vzz_1e21_V_per_m2": 2.22, "asymmetry": 0.41, "Vzz_axis": "towards a neighbouring O", "isotope": "27Al", "quadrupole_coupling_size_MHz": 7.88, "highest_NQR_line_MHz": 2.29}, "Al12": {"Vzz_1e21_V_per_m2": -2.51, "asymmetry": 0.37, "Vzz_axis": "towards a neighbouring O", "isotope": "27Al", "quadrupole_coupling_size_MHz": 8.9, "highest_NQR_line_MHz": 2.6}, "Si1": {"Vzz_1e21_V_per_m2": -2.67, "asymmetry": 0.71}, "Si2": {"Vzz_1e21_V_per_m2": 1.92, "asymmetry": 0.67}, "Si3": {"Vzz_1e21_V_per_m2": 1.91, "asymmetry": 0.06}, "Si4": {"Vzz_1e21_V_per_m2": -1.55, "asymmetry": 0.54}, "Si5": {"Vzz_1e21_V_per_m2": -3.33, "asymmetry": 0.4}, "Si6": {"Vzz_1e21_V_per_m2": 1.79, "asymmetry": 0.14}, "Si7": {"Vzz_1e21_V_per_m2": -3.05, "asymmetry": 0.69}, "Si8": {"Vzz_1e21_V_per_m2": -2.97, "asymmetry": 0.74}, "O1": {"Vzz_1e21_V_per_m2": 4.82, "asymmetry": 0.25, "isotope": "17O", "quadrupole_coupling_size_MHz": 2.98, "highest_NQR_line_MHz": 0.884}, "O2": {"Vzz_1e21_V_per_m2": -5.56, "asymmetry": 0.2, "isotope": "17O", "quadrupole_coupling_size_MHz": 3.44, "highest_NQR_line_MHz": 1.02}, "O3": {"Vzz_1e21_V_per_m2": -6.01, "asymmetry": 0.26, "isotope": "17O", "quadrupole_coupling_size_MHz": 3.72, "highest_NQR_line_MHz": 1.1}, "O4": {"Vzz_1e21_V_per_m2": 5.22, "asymmetry": 0.99, "isotope": "17O", "quadrupole_coupling_size_MHz": 3.23, "highest_NQR_line_MHz": 0.856}, "O5": {"Vzz_1e21_V_per_m2": 6.52, "asymmetry": 0.86, "isotope": "17O", "quadrupole_coupling_size_MHz": 4.04, "highest_NQR_line_MHz": 1.09}, "O6": {"Vzz_1e21_V_per_m2": 5.86, "asymmetry": 0.53, "isotope": "17O", "quadrupole_coupling_size_MHz": 3.63, "highest_NQR_line_MHz": 1.04}, "O7": {"Vzz_1e21_V_per_m2": 9.23, "asymmetry": 0.19, "isotope": "17O", "quadrupole_coupling_size_MHz": 5.71, "highest_NQR_line_MHz": 1.7}, "O8": {"Vzz_1e21_V_per_m2": -4.69, "asymmetry": 0.1, "isotope": "17O", "quadrupole_coupling_size_MHz": 2.91, "highest_NQR_line_MHz": 0.87}, "O9": {"Vzz_1e21_V_per_m2": -5.82, "asymmetry": 0.01, "isotope": "17O", "quadrupole_coupling_size_MHz": 3.6, "highest_NQR_line_MHz": 1.08}, "O10": {"Vzz_1e21_V_per_m2": 4.58, "asymmetry": 0.97, "isotope": "17O", "quadrupole_coupling_size_MHz": 2.83, "highest_NQR_line_MHz": 0.753}, "O11": {"Vzz_1e21_V_per_m2": -4.27, "asymmetry": 0.16, "isotope": "17O", "quadrupole_coupling_size_MHz": 2.64, "highest_NQR_line_MHz": 0.788}, "O12": {"Vzz_1e21_V_per_m2": 2.86, "asymmetry": 0.88, "isotope": "17O", "quadrupole_coupling_size_MHz": 1.77, "highest_NQR_line_MHz": 0.477}, "O13": {"Vzz_1e21_V_per_m2": 6.32, "asymmetry": 0.34, "isotope": "17O", "quadrupole_coupling_size_MHz": 3.91, "highest_NQR_line_MHz": 1.15}, "O14": {"Vzz_1e21_V_per_m2": 9.09, "asymmetry": 0.28, "isotope": "17O", "quadrupole_coupling_size_MHz": 5.63, "highest_NQR_line_MHz": 1.66}, "O15": {"Vzz_1e21_V_per_m2": -5.46, "asymmetry": 0.88, "isotope": "17O", "quadrupole_coupling_size_MHz": 3.38, "highest_NQR_line_MHz": 0.912}, "O16": {"Vzz_1e21_V_per_m2": -5.96, "asymmetry": 0.15, "isotope": "17O", "quadrupole_coupling_size_MHz": 3.69, "highest_NQR_line_MHz": 1.1}, "O17": {"Vzz_1e21_V_per_m2": -5.54, "asymmetry": 0.82, "isotope": "17O", "quadrupole_coupling_size_MHz": 3.43, "highest_NQR_line_MHz": 0.933}, "O18": {"Vzz_1e21_V_per_m2": -5.49, "asymmetry": 0.16, "isotope": "17O", "quadrupole_coupling_size_MHz": 3.4, "highest_NQR_line_MHz": 1.01}, "O19": {"Vzz_1e21_V_per_m2": 7.12, "asymmetry": 0.32, "isotope": "17O", "quadrupole_coupling_size_MHz": 4.41, "highest_NQR_line_MHz": 1.3}, "O20": {"Vzz_1e21_V_per_m2": 6.57, "asymmetry": 0.38, "isotope": "17O", "quadrupole_coupling_size_MHz": 4.07, "highest_NQR_line_MHz": 1.19}, "O21": {"Vzz_1e21_V_per_m2": -6.31, "asymmetry": 0.98, "isotope": "17O", "quadrupole_coupling_size_MHz": 3.91, "highest_NQR_line_MHz": 1.04}, "O22": {"Vzz_1e21_V_per_m2": -6.34, "asymmetry": 0.34, "isotope": "17O", "quadrupole_coupling_size_MHz": 3.92, "highest_NQR_line_MHz": 1.15}, "O23": {"Vzz_1e21_V_per_m2": -5.78, "asymmetry": 0.93, "isotope": "17O", "quadrupole_coupling_size_MHz": 3.58, "highest_NQR_line_MHz": 0.958}, "O24": {"Vzz_1e21_V_per_m2": 6.99, "asymmetry": 0.95, "isotope": "17O", "quadrupole_coupling_size_MHz": 4.33, "highest_NQR_line_MHz": 1.15}, "O25": {"Vzz_1e21_V_per_m2": -7.05, "asymmetry": 0.87, "isotope": "17O", "quadrupole_coupling_size_MHz": 4.36, "highest_NQR_line_MHz": 1.18}, "O26": {"Vzz_1e21_V_per_m2": -6.65, "asymmetry": 0.65, "isotope": "17O", "quadrupole_coupling_size_MHz": 4.12, "highest_NQR_line_MHz": 1.16}, "O27": {"Vzz_1e21_V_per_m2": -7.45, "asymmetry": 0.65, "isotope": "17O", "quadrupole_coupling_size_MHz": 4.61, "highest_NQR_line_MHz": 1.29}, "O28": {"Vzz_1e21_V_per_m2": -7.15, "asymmetry": 0.97, "isotope": "17O", "quadrupole_coupling_size_MHz": 4.42, "highest_NQR_line_MHz": 1.18}, "O29": {"Vzz_1e21_V_per_m2": -7.03, "asymmetry": 0.71, "isotope": "17O", "quadrupole_coupling_size_MHz": 4.35, "highest_NQR_line_MHz": 1.21}, "O30": {"Vzz_1e21_V_per_m2": -6.85, "asymmetry": 0.7, "isotope": "17O", "quadrupole_coupling_size_MHz": 4.24, "highest_NQR_line_MHz": 1.18}, "O31": {"Vzz_1e21_V_per_m2": -7.05, "asymmetry": 0.68, "isotope": "17O", "quadrupole_coupling_size_MHz": 4.36, "highest_NQR_line_MHz": 1.22}, "O32": {"Vzz_1e21_V_per_m2": -7.28, "asymmetry": 0.73, "isotope": "17O", "quadrupole_coupling_size_MHz": 4.5, "highest_NQR_line_MHz": 1.25}}}, "structure": {"cell": {"a": 11.058, "b": 5.648, "c": 11.067, "beta": 92.8}, "sites": [["Al", "1a", 0, 0, 0], ["Al", "1a", 0.0051, 0, 0.4866], ["Al", "1a", 0.1774, 0, 0.3045], ["Al", "1a", 0.4906, 0, 0.9949], ["Al", "1a", 0.8206, 0, 0.8177], ["Al", "1b", 0.1989, 0.5, 0.793], ["Al", "1b", 0.5192, 0.5, 0.6207], ["Al", "1b", 0.677, 0.5, 0.3057], ["Al", "2c", 0.2494, 0.2522, 0.0542], ["Al", "2c", 0.2638, 0.2496, 0.5487], ["Al", "2c", 0.749, 0.2432, 0.0605], ["Al", "2c", 0.7689, 0.2519, 0.5613], ["Si", "1a", 0.3092, 0, 0.8061], ["Si", "1a", 0.5237, 0, 0.5016], ["Si", "1a", 0.7005, 0, 0.3151], ["Si", "1b", 0.009, 0.5, 0.1158], ["Si", "1b", 0.0154, 0.5, 0.608], ["Si", "1b", 0.2011, 0.5, 0.2987], ["Si", "1b", 0.4985, 0.5, 0.1124], ["Si", "1b", 0.7054, 0.5, 0.8084], ["O", "1a", 0.0267, 0, 0.3341], ["O", "1a", 0.1583, 0, 0.5456], ["O", "1a", 0.2398, 0, 0.1608], ["O", "1a", 0.244, 0, 0.9386], ["O", "1a", 0.3816, 0, 0.5331], ["O", "1a", 0.451, 0, 0.8413], ["O", "1a", 0.5598, 0, 0.3586], ["O", "1a", 0.6385, 0, 0.047], ["O", "1a", 0.774, 0, 0.6659], ["O", "1a", 0.7768, 0, 0.4455], ["O", "1a", 0.8579, 0, 0.0645], ["O", "1a", 0.9723, 0, 0.8484], ["O", "1b", 0.0456, 0.5, 0.7503], ["O", "1b", 0.0559, 0.5, 0.2591], ["O", "1b", 0.1497, 0.5, 0.5503], ["O", "1b", 0.2426, 0.5, 0.9449], ["O", "1b", 0.2614, 0.5, 0.1676], ["O", "1b", 0.3715, 0.5, 0.5597], ["O", "1b", 0.5242, 0.5, 0.2565], ["O", "1b", 0.5631, 0.5, 0.7737], ["O", "1b", 0.636, 0.5, 0.0555], ["O", "1b", 0.7433, 0.5, 0.4515], ["O", "1b", 0.7708, 0.5, 0.6762], ["O", "1b", 0.8628, 0.5, 0.0874], ["O", "2c", 0.0703, 0.2656, 0.056], ["O", "2c", 0.2437, 0.2642, 0.3722], ["O", "2c", 0.2674, 0.2377, 0.7291], ["O", "2c", 0.4266, 0.2613, 0.0599], ["O", "2c", 0.5872, 0.2377, 0.5604], ["O", "2c", 0.7315, 0.2353, 0.2391], ["O", "2c", 0.7533, 0.2647, 0.8839], ["O", "2c", 0.942, 0.265, 0.5545]], "relaxed_in": "r²SCAN", "starting_structure": "a calculated one from the Alexandria database"}, "ground_state": {"method": "r²SCAN", "program": "dft", "energy_above_hull_meV_per_atom": 57, "magnetic_order": "none"}, "notes_on_the_results": {"notes": ["By Löwdin's projections, Al3's p orbital along the axis of Vzz holds 0.41 electrons, and the two across it 0.38 each on average; Al5's p orbital along the axis of Vzz holds 0.39 electrons, and the two across it 0.37 each on average; Al8's p orbital along the axis of Vzz holds 0.41 electrons, and the two across it 0.36 each on average. These counts move charge from anions to cations, so they compare only between sites with like neighbours, and to about 0.03 electron. In our tests an imbalance of under 0.2 electron followed the gradient poorly.", "Where the asymmetry is near 1, Vzz's sign and axis say little.", "The remaining notes are on the crystal's structure and ground state.", "The crystal lies 57 meV per atom above another structure of this formula, a measured one (COD 9001836) in space group P-1."]}, "run_times": {"this_property": ["r²SCAN single point with electric field gradients (64 atoms, 72 k-points): 42 s on 16 vCPUs (AMD EPYC).", "r²SCAN single point (64 atoms, 72 k-points): 70 s on 16 vCPUs (AMD EPYC).", "Together these used 30 vCPU-minutes."]}}